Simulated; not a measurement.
{"formula": "NbMn2Pd9", "space_group": "P4/mmm", "property": "magnetocrystalline anisotropy and orbital moments", "method": {"name": "r²SCAN with spin–orbit coupling, in the projected form, by second variation, summed by tetrahedra", "program": "dft", "known_error": "On 20 ferromagnetic metals in our tests, given their measured structures and orders, it had the measured easy direction for 16 and the anisotropy constant within a factor of two for 10, but another order can reverse its sign. r²SCAN has no unique form for spins that can tilt. On 60 random magnets with small cells, in the DFT code but with smearing, older PAW data and coarser k-meshes, the spin–orbit part in its multicollinear form, which we trust less, differed from the projected form's by a median of 21%, and had the other sign for 6. In the projected form, second variation came within 10% of self-consistent runs for 56 of the 58 of those that had both."}, "notes": ["In the calculated order, spins are opposed in all of the Mn–Mn pairs at 3.79 Å and in none at 3.92 Å. The real crystal's pattern can be another.", "The anisotropy is for 0 K, and includes the dipolar energy. We haven't tested the orbital moments against measurements.", "An element's sites are numbered as they come in the structure.", "The remaining notes are on the crystal's structure and ground state.", "r²SCAN can give a metal moments that are too large, or that the real one lacks, and can choose the wrong order."], "caution": "The crystal's structure or ground state is in some doubt; see the notes after the results.", "values": {"anisotropy_constant_MJ_per_m3": -0.36, "anisotropy_energy_meV_per_magnetic_atom": -0.2, "easy_plane_at_right_angles_to": "c", "direction_is_clear_of_the_k_point_error": true, "orbital_moments_μB": {"spins along c": {"Mn": 0.016, "Pd4": 0.003}, "spins along a": {"Mn": 0.015, "Pd4": 0.001}}}, "structure": {"cell": {"a": 3.918, "c": 11.745}, "sites": [["Nb", "1a", 0, 0, 0], ["Mn", "2g", 0, 0, 0.3386], ["Pd", "1c", 0.5, 0.5, 0], ["Pd", "2e", 0, 0.5, 0.5], ["Pd", "2h", 0.5, 0.5, 0.3315], ["Pd", "4i", 0, 0.5, 0.1638]], "relaxed_in": "r²SCAN", "starting_structure": "a calculated one from the Alexandria database"}, "ground_state": {"method": "r²SCAN", "program": "dft", "energy_above_hull_meV_per_atom": 14, "magnetic_order": "antiferromagnetic", "kind_of_order_is_decided_in_this_method": false}, "notes_on_the_results": {"notes": ["Spin–orbit coupling is added to the collinear state by second variation. In r²SCAN the spin moments within atomic spheres are Mn ±4.22, Pd3 ±0.09, Pd4 ±0.05 μB.", "The spins lie in the plane at right angles to c. Along c they cost 0.205 meV per magnetic atom more, so K = −0.364 MJ/m³, to within about 0.023 from the k-points and how they are summed.", "In meV per magnetic atom, the energy along a less that along c is made of −0.068 from spin–orbit coupling in second variation with smearing, −0.012 from removing the smearing and −0.125 from the dipolar fields between the atoms (without a sample's shape). Half the change in each element's spin–orbit energy is Nb −0.008, Mn +0.037, Pd −0.103. That splits what two elements cause together equally between them, and would add up to the first part if second order were exact.", "Orbital moments are means over a site's atoms, projected on orthogonalised (Löwdin) atomic orbitals, in second variation, and positive where parallel to the atom's spin.", "The dipolar part is summed over the spin density of the run without spin–orbit coupling. It leaves out each atom's field on itself, taking an atom to be all the points that lie nearest to it.", "In its projected form, r²SCAN sees the spin density only along the direction that is being tested, so a tilt of the spins away from that direction has no exchange field.", "The finest k-mesh has 5,400 points. The directions' energies are summed on it by tetrahedra, which have no smearing but converge more slowly with the k-mesh. The density, the spin and orbital moments and the elements' shares have a Gaussian smearing of 0.1 eV. The PAW data and the cutoff, of 528 eV, are the defaults of the DFT code.", "The remaining notes are on the crystal's structure and ground state.", "The magnetic order is undecided, since the lowest states are too close to rank with confidence."]}, "run_times": {"this_property": ["r²SCAN single point (12 atoms, 200 k-points, spin-polarised): 39 s on 4 vCPUs (Intel Xeon).", "NumPy and SciPy, dipolar sum over the spin density: 8 s on 4 vCPUs (Intel Xeon).", "r²SCAN single point with force-theorem magnetic anisotropy, continued from the converged state, 2 runs (12 atoms, 200 k-points, spin-polarised): 7.4 min (1,600-point k-mesh for the non-self-consistent bands) and 17 min (5,400-point k-mesh for the non-self-consistent bands) on 4 vCPUs (Intel Xeon).", "Together these used 1.7 vCPU-hours."]}}